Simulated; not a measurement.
{"formula": "Cu2WO4", "space_group": "P-1", "property": "Bader charges", "method": {"name": "r²SCAN, with Bader's analysis of the density", "program": "our DFT code", "known_error": "In our tests on over 100 crystals, our DFT code's and VASP's mean charges of an element differed by 0.01 e in the median, and by about 0.3 e at most, in perchlorates, where our DFT code's match a calculation with all the electrons."}, "notes": ["Sites are numbered by element in the order of the structure's list, and are given only where an element's atoms differ by 0.05 e or more.", "A Bader charge is not an oxidation state: in a salt it's usually smaller, and in an alloy it also counts how the atoms share the space.", "Our own script averages the atoms' charges, and gives any maximum of the density on a bond between two like atoms of a non-metal or metalloid to those atoms.", "The values leave out spin–orbit coupling.", "The remaining notes are on the crystal's structure and ground state.", "r²SCAN binds monovalent Cu in oxides too weakly against divalent Cu and the metal, by about 0.1 eV for each Cu atom in our test against measurement. So it makes Cu₂O unstable against CuO and Cu, though the real one is stable.", "r²SCAN puts Cu's and Ag's filled d levels too high, so such a compound's gap is typically 0.8 to 1.5 eV too narrow, and can close."], "caution": "The crystal's structure or ground state is in some doubt; see the notes after the results.", "structure": {"cell": {"a": 5.861, "b": 7.891, "c": 8.141, "alpha": 110.18, "beta": 95.09, "gamma": 92.99}, "sites": [["Cu", "1a", 0, 0, 0], ["Cu", "1b", 0, 0, 0.5], ["Cu", "2i", 0.1282, 0.3616, 0.048], ["Cu", "2i", 0.1429, 0.2423, 0.3368], ["Cu", "2i", 0.2192, 0.7041, 0.4012], ["W", "2i", 0.3476, 0.638, 0.7748], ["W", "2i", 0.4913, 0.072, 0.82], ["O", "2i", 0.1342, 0.6644, 0.6026], ["O", "2i", 0.139, 0.5417, 0.8756], ["O", "2i", 0.2494, 0.0651, 0.6695], ["O", "2i", 0.28, 0.8216, 0.2472], ["O", "2i", 0.2921, 0.9226, 0.9488], ["O", "2i", 0.4196, 0.287, 0.0085], ["O", "2i", 0.4341, 0.1735, 0.2867], ["O", "2i", 0.4891, 0.4537, 0.6582]], "relaxed_in": "r²SCAN", "starting_structure": "a calculated one from the Open Quantum Materials Database"}, "values": {"mean_charges_e": {"Cu": 0.73, "W": 3.02, "O": -1.12}, "charges_of_unlike_sites_e": {"Cu1": 0.61, "Cu2": 0.71, "Cu3": 0.75, "Cu4": 0.68, "Cu5": 0.83, "O1": -1.13, "O2": -1.09, "O3": -1.05, "O4": -1.05, "O5": -1.27, "O6": -1.18, "O7": -1.19, "O8": -1.0}, "mean_basin_volumes_Å3": {"Cu": 13.7, "W": 9.3, "O": 12.7}}, "ground_state": {"method": "r²SCAN", "program": "our DFT code", "energy_above_hull_meV_per_atom": 54, "magnetic_order": "none"}, "notes_on_the_results": {"notes": ["The remaining notes are on the crystal's structure and ground state.", "The crystal's relaxation began in space group P1 with 28 atoms in the primitive cell, and ended within 0.03 Å of the higher symmetry of space group P-1.", "Learned potentials relaxed some other structures of this formula and put them higher, and DFT didn't calculate them, so one may still be lower."]}, "run_times": {"this_property": ["Our DFT code, r²SCAN single point with Bader charges (28 atoms, 120 k-points): 43 s on 16 vCPUs (AMD EPYC)."]}}